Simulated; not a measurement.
{"formula": "Co2AlSi2", "space_group": "P-3m1", "property": "Bader charges", "method": {"name": "r²SCAN, with Bader's analysis of the density", "program": "our DFT code", "known_error": "In our tests on over 100 crystals, our DFT code's and VASP's mean charges of an element differed by 0.01 e in the median, and by about 0.3 e at most, in perchlorates, where our DFT code's match a calculation with all the electrons."}, "notes": ["A Bader charge is not an oxidation state: in a salt it's usually smaller, and in an alloy it also counts how the atoms share the space.", "Our own script averages the atoms' charges, and gives any maximum of the density on a bond between two like atoms of a non-metal or metalloid to those atoms.", "Electrons between the atoms, as in an electride, count as an atom's unless the density has a maximum there.", "The remaining notes are on the crystal's structure and ground state.", "A real form can lie above another if it is made at high pressure or temperature. DFT can also misrank two forms, as r²SCAN puts rutile above anatase, and hcp Co above bcc.", "r²SCAN puts the magnetic metals Cr, Fe and Co too low in energy beside many of their compounds, so one that has been made can seem unstable, most of all where that element is among its competing phases."], "structure": {"cell": {"a": 3.894, "c": 4.583}, "sites": [["Co", "2d", "1/3", "2/3", 0.1618], ["Al", "1a", 0, 0, 0], ["Si", "2d", "1/3", "2/3", 0.6519]], "relaxed_in": "r²SCAN", "starting_structure": "a calculated one from the Materials Project"}, "values": {"mean_charges_e": {"Co": -1.35, "Al": 2.16, "Si": 0.27}, "mean_basin_volumes_Å3": {"Co": 14.7, "Al": 4.7, "Si": 13.1}}, "ground_state": {"method": "r²SCAN", "program": "our DFT code", "energy_above_hull_meV_per_atom": 31, "magnetic_order": "none"}, "notes_on_the_results": {"notes": ["The remaining notes are on the crystal's structure and ground state.", "The crystal lies 31 meV per atom above another structure of this formula, one from our own calculations in space group P3m1."]}, "run_times": {"this_property": ["Our DFT code, r²SCAN single point with Bader charges (5 atoms, 1,859 k-points): 12 s on 4 vCPUs (AMD EPYC)."]}}